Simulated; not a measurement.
{"formula": "Y5Mg3", "space_group": "P4/mmm", "property": "magnetic moments under pressure", "method": {"name": "r²SCAN, from cells of slightly less and more volume with the shape and atoms relaxed, at 0 K", "program": "dft", "known_error": "In our tests of r²SCAN on three strongly magnetic metals, the net moment's fall with pressure was within 12% of the measured one in two of them, but three times too small in YFe₂, and in 29 crystals whose d ln m/d ln V was 1 or more, another meta-GGA found no magnetic order in half, and typically differed by a factor of two in the rest."}, "notes": ["The remaining notes are on the crystal's structure and ground state.", "r²SCAN can give a metal moments that are too large, or that the real one lacks, and can choose the wrong order."], "caution": "The crystal's structure or ground state is in some doubt; see the notes after the results.", "structure": {"cell": {"a": 3.776, "c": 16.499}, "sites": [["Y", "1a", 0, 0, 0], ["Y", "2g", 0, 0, 0.2373], ["Y", "2h", 0.5, 0.5, 0.3816], ["Mg", "1b", 0, 0, 0.5], ["Mg", "2h", 0.5, 0.5, 0.1171]], "relaxed_in": "r²SCAN", "starting_structure": "a calculated one from the Alexandria database"}, "values": {"log_moment_slope_with_log_volume": 0.54, "hydrostatic_bulk_modulus_GPa": 42.4}, "ground_state": {"method": "r²SCAN", "program": "dft", "energy_above_hull_meV_per_atom": 9, "magnetic_order": "antiferromagnetic", "kind_of_order_is_decided_in_this_method": false}, "notes_on_the_results": {"notes": ["With 2% less and more volume (steps of 0.02 in ln V), and the shape and atoms relaxed, in the same magnetic order, the pressure changes by +0.88 and −0.82 GPa, which is a bulk modulus of 42.4 GPa. Each 1% of volume changes a by 0.33% and c by 0.33%.", "The integral of the spin density's size, which is 0.37 μB per atom, changes by −1.03% when squeezed and by +1.12% when stretched, so d ln m/d ln V is 0.54.", "The remaining notes are on the crystal's structure and ground state.", "The magnetic order is undecided, since the lowest states are too close to rank with confidence."]}, "run_times": {"this_property": ["r²SCAN relaxation in a fixed cell, 7 runs (16 atoms, 196 k-points, spin-polarised): from 19 s (1 step) to 38 s (2 steps) on 16 vCPUs (AMD EPYC), summing to 3.4 min."]}}